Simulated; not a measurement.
{"formula": "Li2Co(SO4)2", "space_group": "P2_1/c", "property": "magnetic ground state among collinear orders", "method": {"name": "r²SCAN+U (U = 2.3 eV on Co)", "program": "dft", "known_error": "On oxides and halides with a U in our tests, it told rightly whether a magnet has a net moment or is an antiferromagnet in 158 of 184, missed measured ordered moments by 0.3 μB on average, and gave an order to 10 of 11 that really have none. Its competing phases and elements may have used one too. Put on one zero, their energies agreed within 0.13 meV per atom in nine of ten, but about one magnetic run in fifty ended in another state."}, "notes": ["The moments are spins alone, and a site's is that within a sphere whose radius is about 0.4 of its atom's shortest bond.", "In our tests on oxides, the gap in r²SCAN with a U missed measured ones by 0.5 eV on average, and was about as often too wide as too narrow."], "caution": "Some of these results are doubtful; see the notes after them.", "structure": {"cell": {"a": 4.969, "b": 8.075, "c": 8.767, "beta": 121.43}, "sites": [["Li", "4e", 0.0057, 0.1342, 0.6008], ["Co", "2a", 0, 0, 0], ["S", "4e", 0.3377, 0.6966, 0.3022], ["O", "4e", 0.184, 0.5809, 0.1523], ["O", "4e", 0.2035, 0.6339, 0.7463], ["O", "4e", 0.2866, 0.6486, 0.4484], ["O", "4e", 0.318, 0.1997, 0.1267]], "relaxed_in": "r²SCAN+U (U = 2.3 eV on Co)", "starting_structure": "a calculated one from the Materials Project"}, "values": {"magnetic_order": "antiferromagnetic", "kind_of_order_is_decided_in_this_method": true, "net_moment_μB_per_formula_unit": 0.0, "site_moments_μB": {"Co": [2.65, -2.65]}, "list_of_orders": [{"order": "the ground state's order (spins opposed in none of the Co–Co pairs at 4.97 Å, all at 5.96 Å and none at 7.49 Å)", "energy_meV_per_magnetic_atom": -2.8}, {"order": "spins opposed in all of the Co–Co pairs at 4.97 Å, all at 5.96 Å and all at 7.49 Å", "energy_meV_per_magnetic_atom": -2.4}, {"order": "spins opposed in all of the Co–Co pairs at 4.97 Å, half at 5.96 Å and none at 7.49 Å", "energy_meV_per_magnetic_atom": -1.9}, {"order": "spins opposed in all of the Co–Co pairs at 4.97 Å, half at 5.96 Å and all at 7.49 Å", "energy_meV_per_magnetic_atom": -1.9}, {"order": "parallel spins", "energy_meV_per_magnetic_atom": 0}]}, "ground_state": {"method": "r²SCAN+U", "program": "dft", "energy_above_hull_meV_per_atom": 0}, "notes_on_the_results": {"notes": ["By their coarse meshes of k-points, the list's energies can be several meV off.", "Spins are parallel out to 4.97 Å, and opposed in all of the Co–Co pairs at 5.96 Å and in all at 6.12 Å. The spins form alternating (010) layers, 4.0 Å apart.", "This is the lowest state found from nine collinear starts. The list's distances and energies, per Co, are from rougher runs with fewer k-points, on the structure relaxed from parallel spins. With the full k-points, and relaxed only where that promised a gain, this state lies 2.8 meV per Co below parallel spins. Relaxing this order promised next to no gain, so its structure is the one to which the parallel start relaxed. The list leaves out further states, from −1.5 up.", "The electrons with a U may settle in several states, and this is the lowest that a search found in this cell."]}}